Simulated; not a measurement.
{"formula": "Al4SnO7", "space_group": "Pmn2_1", "property": "Bader charges", "method": {"name": "r²SCAN, with Bader's analysis of the density", "program": "our DFT code", "known_error": "In our tests on over 100 crystals, our DFT code's and VASP's mean charges of an element differed by 0.01 e in the median, and by about 0.3 e at most, in perchlorates, where our DFT code's match a calculation with all the electrons."}, "notes": ["Sites are numbered by element in the order of the structure's list, and are given only where an element's atoms differ by 0.05 e or more.", "A Bader charge is not an oxidation state: in a salt it's usually smaller, and in an alloy it also counts how the atoms share the space.", "Our own script averages the atoms' charges, and gives any maximum of the density on a bond between two like atoms of a non-metal or metalloid to those atoms.", "The values leave out spin–orbit coupling.", "The remaining notes are on the crystal's structure and ground state.", "The gap in r²SCAN is typically 20 to 30% too narrow, by our tests."], "values": {"mean_charges_e": {"Al": 2.56, "Sn": 1.47, "O": -1.68}, "charges_of_unlike_sites_e": {"O1": -1.62, "O2": -1.63, "O3": -1.69, "O4": -1.74}, "mean_basin_volumes_Å3": {"Al": 3.6, "Sn": 26.0, "O": 17.5}}, "structure": {"cell": {"a": 12.64, "b": 5.177, "c": 4.966}, "sites": [["Al", "4b", 0.1207, 0.1699, 0], ["Al", "4b", 0.2443, 0.6732, 0.0139], ["Sn", "2a", 0, 0.6663, 0.3401], ["O", "2a", 0, 0.3104, 0.1005], ["O", "4b", 0.1237, 0.8375, 0.0835], ["O", "4b", 0.1479, 0.1957, 0.6646], ["O", "4b", 0.2199, 0.3643, 0.1676]], "relaxed_in": "r²SCAN", "starting_structure": "a calculated one from the Alexandria database"}, "ground_state": {"method": "r²SCAN", "program": "our DFT code", "energy_above_hull_meV_per_atom": 110, "magnetic_order": "none"}, "run_times": {"this_property": ["Our DFT code, r²SCAN single point with Bader charges (24 atoms, 120 k-points): 40 s on 4 vCPUs (AMD EPYC)."]}}